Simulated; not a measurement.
{"formula": "Hf2Co2Ir2GaAl", "space_group": "P-4m2", "property": "magnetocrystalline anisotropy and orbital moments", "method": {"name": "r²SCAN with spin–orbit coupling, in the projected form, by second variation, summed by tetrahedra, without the spins' canting", "program": "dft", "known_error": "On 20 ferromagnetic metals in our tests, given their measured structures and orders, it had the measured easy direction for 16 and the anisotropy constant within a factor of two for 10, but another order can reverse its sign. r²SCAN has no unique form for spins that can tilt. On 60 random magnets with small cells, in the DFT code but with smearing, older PAW data and coarser k-meshes, the spin–orbit part in its multicollinear form, which we trust less, differed from the projected form's by a median of 21%, and had the other sign for 6."}, "notes": ["These values belong to the calculated collinear order, which may well not be the real one, and another order would have others.", "With so heavy an element, second variation can be a third off a self-consistent result.", "The anisotropy is for 0 K, and includes the dipolar energy. We haven't tested the orbital moments against measurements.", "The remaining notes are on the crystal's structure and ground state.", "r²SCAN can give a metal moments that are too large, or that the real one lacks, and can choose the wrong order."], "values": {"anisotropy_constant_MJ_per_m3": -4.07, "anisotropy_energy_meV_per_magnetic_atom": -1.5, "easy_plane_at_right_angles_to": "c", "direction_is_clear_of_the_k_point_error": true, "orbital_moments_μB": {"spins along c": {"Co": 0.044, "Ir": 0.024}, "spins along a": {"Co": 0.043, "Ir": 0.008}}}, "structure": {"cell": {"a": 4.378, "c": 6.197}, "sites": [["Hf", "1a", 0, 0, 0], ["Hf", "1c", 0.5, 0.5, 0.5], ["Co", "2g", 0, 0.5, 0.2505], ["Ir", "2g", 0, 0.5, 0.7469], ["Ga", "1b", 0.5, 0.5, 0], ["Al", "1d", 0, 0, 0.5]], "relaxed_in": "r²SCAN", "starting_structure": "a calculated one from the Open Quantum Materials Database"}, "ground_state": {"method": "r²SCAN", "program": "dft", "energy_above_hull_meV_per_atom": 0, "magnetic_order": "antiferromagnetic"}, "notes_on_the_results": {"notes": ["In the calculated order, spins are opposed in 2/3 of the Co–Co pairs at 4.38 Å and in none at 6.19 Å. The real crystal's pattern can be another.", "Spin–orbit coupling is added to the collinear state by second variation. In r²SCAN the spin moments within atomic spheres are Co ±1.46, Ir ±0.08 μB.", "The spins lie in the plane at right angles to c. Along c they cost 1.51 meV per magnetic atom more, so K = −4.07 MJ/m³, to within about 0.16 from the k-points and how they are summed.", "In meV per magnetic atom, the energy along a less that along c is made of −1.44 from spin–orbit coupling in second variation with smearing, −0.06 from removing the smearing and −0.01 from the dipolar fields between the atoms (without a sample's shape). Half the change in each element's spin–orbit energy is Hf −0.49, Co −0.07, Ir −0.54, Ga +0.02, Al +0.00. That splits what two elements cause together equally between them, and would add up to the first part if second order were exact.", "Orbital moments are means over a site's atoms, projected on orthogonalised (Löwdin) atomic orbitals, in second variation, and positive where parallel to the atom's spin.", "The dipolar part is summed over the spin density of the run without spin–orbit coupling. It leaves out each atom's field on itself, taking an atom to be all the points that lie nearest to it.", "In its projected form, r²SCAN sees the spin density only along the direction that is being tested, so a tilt of the spins away from that direction has no exchange field. Symmetry lets the spins cant when they lie along some of these directions. The projected form leaves out the energy of that canting, which can exceed the whole anisotropy, and reverse its sign.", "The finest k-mesh has 3,456 points. The directions' energies are summed on it by tetrahedra, which have no smearing but converge more slowly with the k-mesh. The density, the spin and orbital moments and the elements' shares have a Gaussian smearing of 0.1 eV. The PAW data and the cutoff, of 627 eV, are the defaults of the DFT code."]}, "run_times": {"this_property": ["r²SCAN single point (8 atoms, 432 k-points, spin-polarised): 41 s on 8 vCPUs (Intel Xeon).", "NumPy and SciPy, dipolar sum over the spin density: 3 s on 8 vCPUs (Intel Xeon).", "r²SCAN single point with force-theorem magnetic anisotropy, continued from the converged state (8 atoms, 432 k-points, 3,456-point k-mesh for the non-self-consistent bands, spin-polarised): 6.0 min on 8 vCPUs (Intel Xeon).", "Together these used 54 vCPU-minutes."]}}